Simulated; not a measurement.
{"material": "amorphous Ge₇S₈₅Te₈", "family": "selector and phase-change alloys", "design": {"base": "S", "second": "Te", "second_percent": 8, "third": "Ge", "third_percent": 7, "fourth": null, "fourth_percent": 0}, "nominal_atomic_percent": {"Ge": 7.0, "S": 85.0, "Te": 8.0}, "method": "One cell of this glass, which learned potentials quenched from the melt and DFT then relaxed. One cell's values scatter about the glass's. The melts were cooled under a load, which was chosen to bring six trial glasses near their measured densities. So fast a quench leaves more disorder than a real glass has, and the composition may really crystallise or unmix. VASP then calculated the cells in r²SCAN+rVV10 at one k-point, without spin. A cell counts as relaxed if no force is over 0.15 eV/Å. A learned potential proposes how the ions follow a strain or a field, and directions in which it slides are pinned. That can leave one cell's modulus a fifth too high. The moduli are Voigt's averages, an upper bound. Neighbours are counted within 0.4 Å of the sum of their covalent radii but not across four-membered rings, and their means are over the atoms. The mean bond length averages each kind of bond's median. The formation energy is from the elements' crystals and molecules, whose runs had their own cutoff and k-meshes, with no correction. The electrons' responses are plain r²SCAN's. The spectrum is of independent electrons on a finer mesh, with the empty bands raised by HSE06's shift. Tauc's line is fitted where α is 100,000 to 400,000 per cm. The index is at 1550 nm, from that spectrum alone. The index leaves out the defects' absorption, below the Tauc gap or under 0.25 eV in r²SCAN. A nearly gapless cell's index can be a fifth from the others'.", "check_against_measurements": {"summary": "Against measurements on chalcogenide films and glasses, this method's mean error, and its root-mean-square error in a change, were: density 3% low and 4% (32 cases, and 1 with no value); Young's modulus 14% low and 20% (32 cases); index 7% high and 11% (18 cases); dielectric constant κ 4% high and 24% (8 cases, and 2 with no value); Tauc gap 22% low and 29% (27 cases). Over amorphous materials of all sorts, they were 1% high and 2% for 50 bond lengths, and 1% high and 13% for 53 coordination numbers. Between like materials the Tauc gap did no better than predicting no change. There were too few cases to judge dielectric constant κ. No formation energy or thermal conductivity was compared.", "properties": {"density": {"bar": "met", "least_change_taken_as_resolved": "10%"}, "Young's modulus": {"bar": "missed, with an error in a change of 20%, against a bar of 13% and 44% for predicting no change", "least_change_taken_as_resolved": "22%"}, "refractive index": {"bar": "missed, with an error in a change of 11%, against a bar of 3.5% and 22% for predicting no change", "least_change_taken_as_resolved": "13%"}, "mean bond length": {"bar": "missed, with an error in a change of 2.7% among films, against a bar of 2% and 22% for predicting no change", "least_change_taken_as_resolved": "4%"}, "mean coordination number": {"bar": "missed, with an error in a change of 13% (15% among films), against a bar of 10% and 69% for predicting no change", "least_change_taken_as_resolved": "17%"}}, "failed": {"Tauc gap, between like materials": "an error in a change of 29%, against a bar of 9% and 24% for predicting no change"}}, "atoms_in_the_cell": {"Ge": 7, "S": 85, "Te": 8}, "density_g_per_cm3": 2.553, "youngs_modulus_gpa": 8.778, "mean_coordination": 2.14, "mean_bond_length_angstrom": 2.159, "formation_energy_ev_per_atom": 0.02, "static_dielectric_constant": 5.647, "refractive_index": 2.217, "tauc_gap_ev": 2.005, "bulk_modulus_gpa": 9.158, "shear_modulus_gpa": 3.275, "electronic_dielectric_constant": 4.952, "hse06_gap_between_levels_at_gamma_ev": 2.056, "failures": [], "structure_from_the_learned_potential": {"cubic_cell_side_angstrom": 13.956, "positions_angstrom": {"Ge": [[8.92, 6.431, 11.474], [8.55, 12.598, 2.086], [4.916, 6.874, 13.533], [12.556, 6.137, 13.063], [2.584, 3.632, 7.924], [13.744, 1.896, 7.314], [3.058, 5.402, 1.312]], "S": [[5.189, 4.985, 0.76], [8.381, 8.392, 5.945], [4.938, 6.301, 11.335], [11.599, 8.002, 12.32], [7.473, 8.168, 11.47], [12.521, 1.589, 0.957], [5.147, 4.712, 5.275], [8.711, 13.791, 6.121], [10.556, 13.239, 2.916], [6.825, 1.209, 8.457], [7.217, 1.903, 3.821], [8.353, 10.095, 9.041], [4.734, 12.022, 1.411], [12.703, 4.27, 3.08], [4.432, 6.269, 4.16], [2.71, 5.879, 8.044], [10.826, 4.712, 13.458], [0.419, 7.754, 10.014], [8.076, 4.81, 10.234], [11.769, 12.142, 1.646], [2.562, 5.761, 3.49], [1.89, 13.778, 2.172], [6.419, 9.198, 6.158], [11.556, 2.088, 7.617], [2.268, 3.419, 12.722], [10.954, 1.191, 13.635], [7.337, 11.829, 3.859], [0.959, 2.624, 9.085], [4.082, 7.975, 10.393], [5.362, 8.824, 9.127], [4.036, 11.695, 6.764], [4.286, 12.01, 8.753], [5.484, 8.905, 2.065], [1.751, 11.208, 13.055], [3.207, 13.756, 9.133], [11.429, 9.214, 7.985], [10.351, 5.261, 7.877], [8.536, 9.854, 11.159], [6.08, 3.066, 7.88], [12.76, 10.391, 7.017], [11.644, 2.618, 2.553], [1.185, 10.42, 3.655], [8.605, 8.117, 3.919], [1.247, 6.807, 7.005], [8.62, 11.879, 5.461], [6.363, 8.485, 0.25], [7.716, 6.348, 3.401], [10.844, 7.17, 10.608], [7.601, 13.063, 10.577], [0.719, 9.784, 9.834], [2.307, 2.911, 5.818], [1.594, 5.027, 11.633], [13.241, 10.759, 10.924], [11.405, 2.077, 11.846], [6.713, 13.894, 6.905], [13.655, 6.926, 0.884], [13.381, 9.395, 3.948], [0.51, 13.855, 6.499], [9.051, 10.95, 0.626], [2.824, 7.337, 0.194], [9.508, 3.973, 5.06], [10.773, 10.355, 1.626], [0.908, 1.116, 3.376], [13.619, 0.031, 4.647], [13.589, 6.912, 8.31], [12.14, 10.607, 5.05], [7.933, 1.943, 1.91], [5.187, 7.927, 7.097], [13.795, 10.509, 12.904], [1.515, 13.166, 10.044], [7.303, 0.188, 1.05], [2.344, 10.391, 6.759], [10.095, 10.836, 8.449], [10.857, 5.345, 5.946], [1.681, 3.732, 0.706], [12.415, 0.605, 10.789], [9.159, 4.878, 3.27], [6.935, 2.011, 11.76], [4.462, 3.29, 9.133], [0.317, 3.42, 5.769], [3.94, 10.133, 1.539], [8.359, 0.567, 11.763], [2.528, 9.516, 4.949], [9.195, 5.932, 13.643], [13.529, 4.821, 11.498]], "Te": [[5.854, 12.25, 12.067], [4.913, 2.655, 3.922], [4.003, 13.234, 3.367], [11.868, 6.47, 2.441], [4.779, 0.832, 12.447], [11.082, 0.075, 8.869], [1.656, 13.562, 12.494], [8.082, 6.174, 8.229]]}}, "structure_relaxed_by_dft": {"cubic_cell_side_angstrom": 14.04, "positions_angstrom": {"Ge": [[8.953, 6.625, 11.593], [8.653, 12.648, 2.153], [5.059, 6.881, 13.562], [12.547, 6.082, 13.152], [2.447, 3.83, 7.652], [13.841, 1.825, 7.172], [3.112, 5.522, 1.267]], "S": [[5.272, 5.092, 0.868], [8.437, 8.521, 6.061], [5.275, 6.102, 11.45], [11.846, 8.036, 12.354], [7.395, 8.267, 11.364], [12.528, 1.533, 0.969], [5.071, 4.713, 5.2], [8.46, 13.95, 6.252], [10.641, 13.201, 3.058], [6.455, 1.32, 8.458], [7.186, 1.895, 3.848], [8.331, 10.216, 9.025], [4.883, 12.028, 1.437], [12.788, 4.224, 3.053], [4.55, 6.335, 4.071], [2.343, 6.091, 7.409], [10.686, 4.835, 13.575], [0.82, 8.168, 10.072], [8.351, 4.838, 10.38], [11.84, 12.206, 1.674], [2.626, 6.053, 3.418], [2.036, 13.619, 2.226], [6.398, 9.132, 6.221], [11.647, 1.662, 7.521], [2.332, 3.602, 12.729], [10.977, 1.121, 13.719], [7.349, 11.913, 3.884], [0.835, 2.866, 8.89], [4.06, 7.413, 10.325], [5.024, 8.71, 9.158], [3.914, 11.691, 6.976], [4.187, 12.078, 8.934], [5.613, 8.891, 2.041], [1.906, 11.318, 13.097], [3.27, 13.912, 9.348], [11.446, 9.4, 8.032], [10.766, 5.047, 7.973], [8.427, 9.995, 11.138], [6.016, 3.279, 7.86], [12.783, 10.515, 7.024], [11.694, 2.576, 2.565], [1.289, 10.21, 3.788], [8.698, 8.137, 4.071], [0.47, 6.799, 7.057], [8.458, 12.036, 5.633], [6.435, 8.562, 0.17], [7.82, 6.34, 3.618], [10.851, 7.397, 10.676], [7.391, 13.206, 10.475], [0.611, 10.212, 9.896], [2.305, 2.799, 5.66], [1.438, 5.129, 11.675], [13.26, 10.921, 11.207], [11.291, 2.202, 12.013], [6.415, 0.137, 6.823], [13.725, 6.851, 0.868], [13.5, 9.305, 4.034], [0.661, 13.853, 6.522], [9.122, 11.024, 0.641], [2.917, 7.343, 13.994], [9.606, 3.842, 5.162], [10.887, 10.419, 1.56], [0.971, 0.884, 3.336], [13.842, 13.826, 4.671], [13.623, 7.024, 8.909], [12.261, 10.614, 5.011], [8.099, 1.936, 2.018], [5.272, 7.788, 7.187], [14.031, 10.633, 13.12], [1.514, 13.555, 10.291], [7.544, 0.226, 1.027], [2.265, 10.319, 6.957], [10.058, 10.997, 8.463], [11.142, 5.04, 6.017], [1.783, 3.804, 0.654], [12.739, 1.17, 10.982], [9.26, 4.866, 3.441], [7.007, 2.077, 11.834], [4.346, 3.752, 8.924], [0.296, 3.226, 5.489], [4.058, 10.148, 1.659], [8.38, 0.617, 11.495], [2.51, 9.331, 5.221], [9.21, 6.255, 13.796], [13.485, 4.69, 11.639]], "Te": [[5.995, 12.412, 12.312], [4.905, 2.684, 3.821], [4.249, 13.351, 3.34], [11.984, 6.436, 2.475], [4.901, 0.873, 12.624], [11.725, 13.974, 9.202], [1.792, 13.705, 12.73], [8.563, 6.132, 8.374]]}}, "run_times": ["melt and quench on a learned NEP in LAMMPS, and an anneal on PET-MAD-S 1.6, 6 runs (100 atoms): 1,304 to 2,465 s each on 4 vCPUs (AMD EPYC).", "r²SCAN+rVV10 relaxation in VASP, 6 runs (100 atoms): 439 to 5,824 s each on 16 vCPUs (AMD EPYC, Intel Xeon).", "r²SCAN response to a field in VASP, 4 runs (100 atoms): 1,676 to 4,595 s each on 16 vCPUs (AMD EPYC, Intel Xeon).", "r²SCAN+rVV10 force constants in VASP, 3 runs (100 atoms): 639 to 868 s each on 16 vCPUs (AMD EPYC).", "r²SCAN+rVV10 elastic constants in VASP, 6 runs (100 atoms): 1,144 to 2,323 s each on 16 vCPUs (AMD EPYC, Intel Xeon).", "HSE06 levels in VASP, 4 runs (100 atoms): 177 to 220 s each on 16 vCPUs (AMD EPYC, Intel Xeon).", "r²SCAN optical spectrum in VASP, 4 runs (100 atoms): 387 to 641 s each on 16 vCPUs (AMD EPYC, Intel Xeon).", "r²SCAN+rVV10 force constants in VASP, with no result: 244 s on 16 vCPUs (Intel Xeon)."]}